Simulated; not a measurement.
{"formula": "CuPdF4", "space_group": "P2_1/c", "property": "magnetic ground state among collinear orders", "method": {"name": "r²SCAN", "program": "dft", "known_error": "On insulators without a U in our tests, it told rightly whether a magnet has a net moment or is an antiferromagnet in 124 of 135, missed measured ordered moments by 0.4 μB on average, and gave an order to 9 of 22 that really have none. Its competing phases and elements may have used one too. Put on one zero, their energies agreed within 0.13 meV per atom in nine of ten, but about one magnetic run in fifty ended in another state."}, "notes": ["The moments are spins alone, and a site's is that within a sphere whose radius is about 0.4 of its atom's shortest bond.", "A label such as F1 counts that element's sites, in the structure's order."], "caution": "Some of these results are doubtful; see the notes after them.", "values": {"magnetic_order": "ferromagnetic", "kind_of_order_is_decided_in_this_method": false, "net_moment_μB_per_formula_unit": 1.0, "magnetisation_T": 0.15, "site_moments_μB": {"Cu": 0.71, "Pd": 0.05, "F1": 0.06, "F2": 0.06}, "list_of_orders": [{"order": "parallel spins", "energy_meV_per_magnetic_atom": 0}, {"order": "spins opposed in half of the Cu–Cu pairs at 4.11 Å, all at 5.32 Å and none at 6.95 Å", "energy_meV_per_magnetic_atom": 0.9}, {"order": "spins opposed in half of the Cu–Cu pairs at 4.11 Å, all at 5.32 Å and all at 6.95 Å", "energy_meV_per_magnetic_atom": 1.1}, {"order": "spins opposed in half of the Cu–Cu pairs at 4.11 Å, none at 5.32 Å and all at 6.95 Å", "energy_meV_per_magnetic_atom": 1.2}, {"order": "spins opposed in all of the Cu–Cu pairs at 4.11 Å, none at 5.32 Å and none at 6.95 Å", "energy_meV_per_magnetic_atom": 2.9}]}, "structure": {"cell": {"a": 5.323, "b": 4.39, "c": 6.949, "beta": 105.1}, "sites": [["Cu", "2a", 0, 0, 0], ["Pd", "2d", 0.5, 0, 0.5], ["F", "4e", 0.1489, 0.1818, 0.3763], ["F", "4e", 0.3331, 0.6623, 0.6075]], "relaxed_in": "r²SCAN", "starting_structure": "a calculated one from the Open Quantum Materials Database"}, "ground_state": {"method": "r²SCAN", "program": "dft", "energy_above_hull_meV_per_atom": 57}, "notes_on_the_results": {"notes": ["By their coarse meshes of k-points, the list's energies can be several meV off.", "The magnetic order is undecided, since the lowest states are too close to rank with confidence. One of them has opposed spins and no net moment, and the values are for another.", "This is the lowest state found from 17 collinear starts. The list's distances and energies, per Cu, are from rougher runs with fewer k-points, on the structure relaxed from parallel spins. With the two compared states relaxed and with the full k-points, the best other state of short period lies 1.1 meV per Cu higher. An order that turns over less often, as with two layers up and two down, lies closer to parallel spins, at +0.9 meV per Cu with the full k-points, but isn't counted as the best other state. The gap depends on the order: in r²SCAN and on the same k-points, another state, with opposed spins and no net moment, has a gap that is 0.20 eV wider. The list leaves out further states, from +3.0 up.", "Without a U, the gap in r²SCAN of a compound with moments on an open d shell can be several times too narrow."]}}